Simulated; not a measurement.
{"formula": "NaCl", "space_group": "Fm-3m", "property": "surface energy and band edges", "of": {"face": "(1 1 0)", "termination": "NaCl, with NaCl at 1.98 Å beneath it as cut"}, "method": {"name": "r²SCAN on a slab, with HSE06 for the band edges that are marked so", "program": "dft", "known_error": "In our tests on ten faces, ionisation energies were on average 0.4 eV off in HSE06 and 0.8 in r²SCAN, and up to 1.1 and 1.7 too low (MgO), and seven faces' affinities 0.3 and 0.4 eV off on average, and up to 0.9 and 1.2; the surface energy is untested."}, "notes": ["The band edges are the crystal's own, and leave out the face's states in the gap.", "The cut breaks 18.0 Na–Cl (2.80 Å) bonds per nm², for the two new faces together.", "The slab is bare and stoichiometric. A learned potential (PET-OMat) chose its cut and starting positions, from which r²SCAN relaxed it, with its middle held. A reconstruction may have been missed.", "The remaining notes are on the crystal's structure and ground state.", "The gap of a halide in r²SCAN is typically 25 to 35% too narrow, by our tests."], "caution": "Some of these results are doubtful; see the notes after them.", "values": {"surface_energy_J_per_m2": 0.4, "ionisation_energy_eV": 7.04, "electron_affinity_eV": 1.07, "ionisation_energy_hse06_eV": 7.62, "electron_affinity_hse06_eV": 1.07, "gap_at_face_eV": 5.21, "filled_surface_states_above_valence_top_eV": 0.5, "empty_surface_states_below_conduction_bottom_eV": 0.26, "tensile_surface_stress_averaged_over_directions_N_per_m": 0.3, "outer_atoms_move_out_from_slab_middle_A": {"Na": -0.17, "Cl": 0.01}}, "measured": ["Measured on NaCl (Fm-3m): electron affinity 0.5 eV (single crystal, from Ag vacuum threshold minus Ag contact barrier, internal photoemission threshold).", "Measured on NaCl (rock salt, Fm-3m): electron affinity 0.5 eV (single crystal, from lowering of Na work function at Na colloids in NaCl, photoconductivity versus photoemission threshold).", "Measured on NaCl (Fm-3m): electron affinity 0.5 eV.", "Measured on NaCl (Fm-3m): ionisation energy 9 eV.", "Measured on NaCl (Fm-3m): ionisation energy 8.54 eV (photoelectric threshold).", "Measured on NaCl (Fm-3m): surface energy 0.3 J/m² (in air, splitting).", "Measured on NaCl (Fm-3m): surface energy 0.3 J/m² (single crystal).", "Measured on NaCl (Fm-3m): surface energy 0.3 J/m² (experimental)."], "structure": {"cell": {"a": 5.608}, "sites": [["Na", "4a", 0, 0, 0], ["Cl", "4b", 0.5, 0.5, 0.5]], "relaxed_in": "r²SCAN", "starting_structure": "a measured one from the Crystallography Open Database", "slab": {"atoms": 22, "thickness_A": 21.8, "surface_cell": {"a": 3.97, "b": 5.61, "gamma": 90.0}}}, "ground_state": {"method": "r²SCAN", "program": "dft", "energy_above_hull_meV_per_atom": 0, "magnetic_order": "none"}, "notes_on_the_results": {"notes": ["The lowest of the face's empty states lies only 1.32 eV under the vacuum level, and so may reach well outside the face.", "Another cut of this face gives 0.32 J/m²."]}, "run_times": {"this_property": ["The learned potential PET-OMat, first guess at the structure, which DFT may not use (2 atoms): 7 s on 4 vCPUs (Intel Xeon).", "The learned potential PET-OMat, screening and relaxations of candidate slabs, 3 runs (at most 128 atoms): from 22 s (1 face) to 50 s (7 faces) on 16 vCPUs (AMD EPYC), summing to 1.8 min.", "r²SCAN relaxation in a fixed cell, 3 runs (cell with vacuum): from 9 s (12 atoms, 25 k-points, 2 steps) to 15 s (16 atoms, 15 k-points, 4 steps) on 4 vCPUs (AMD EPYC), summing to 35 s.", "r²SCAN relaxation in a fixed cell, 7 runs (cell with vacuum): from 9 s (22 atoms, 15 k-points, 3 steps) to 23 s (48 atoms, 6 k-points, 4 steps) on 16 vCPUs (AMD EPYC), summing to 1.9 min.", "r²SCAN single point, 16 runs: from 5 s (2 atoms, 324 k-points) to 47 s (32 atoms, 12 k-points, cell with vacuum) on 4 vCPUs (AMD EPYC), summing to 3.6 min.", "r²SCAN single point, 4 runs (cell with vacuum): from 10 s (32 atoms, 16 k-points) to 35 s (48 atoms, 8 k-points) on 16 vCPUs (AMD EPYC), summing to 84 s.", "r²SCAN single point with band energies, 5 runs (cell with vacuum): from 8 s (16 atoms, 36 k-points, bands at 23 k-points) to 47 s (64 atoms, 8 k-points, bands at 18 k-points) on 16 vCPUs (AMD EPYC), summing to 2.1 min.", "r²SCAN single point with band energies, 2 runs (2 atoms, bands at 1 k-point): 3 s (5×5×5 k-mesh) and 5 s (6×6×6 k-mesh) on 4 vCPUs (AMD EPYC).", "HSE06 single point, 6 runs: from 5 s (2 atoms, 5×5×5 k-mesh) to 47 s (48 atoms, 3 k-points, cell with vacuum) on 16 vCPUs (AMD EPYC), summing to 2.7 min.", "Together these used 2.9 vCPU-hours.", "These runs were for 5 cuts of its faces together."]}}